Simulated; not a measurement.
{"formula": "CoSi", "space_group": "P2_13", "property": "relaxed structure and ground state", "method": {"name": "LAK", "program": "VASP 6.6.1", "in_general": "The crystal is relaxed with density functional theory in VASP, a plane-wave PAW code, using LAK, a meta-GGA functional, with spin. DFT starts from a learned potential's guess (PET-MAD or PET-OMat) where that lies near the starting structure, and from the starting structure too where the guess goes far. A few collinear magnetic orders are tried wherever a moment survives, and the relaxation keeps the starting symmetry unless such an order lowers it. All this is at 0 K, for perfectly ordered crystals, without zero-point energy, spin–orbit coupling, a Hubbard U or long-range dispersion forces. VASP gives the energies, forces and stresses, and our own optimiser moves the atoms and the cell, with the stress corrected for the finite cutoff."}, "values": {"volume_Å3_per_atom": 10.88, "density_g_per_cm3": 6.64, "formation_energy_eV_per_atom": -0.203, "band_gap_eV": 0.0, "magnetic_order": "antiferromagnetic", "net_spin_moment_μB_per_formula_unit": 0.0, "largest_atomic_spin_moment_μB": 0.55}, "structure": {"cell": {"a": 4.431}, "sites": [["Co", "4a", 0.1056, 0.1056, 0.1056], ["Si", "4a", 0.406, 0.406, 0.406]], "relaxed_in": "LAK", "starting_structure": "a measured one from the Crystallography Open Database", "before_relaxation": {"space_group": "P2_13", "cell": {"a": 4.438}, "sites": [["Co", "4a", 0.11, 0.11, 0.11], ["Si", "4a", 0.407, 0.407, 0.407]]}}, "measured": ["Measured at an unlisted temperature: a = 4.438 Å (Boren, Arkiv foer Kemi, Mineralogi och Geologi, A 11, 1, 1933; COD 1010036). Cells that old were often given in kX units, and so may be 0.2% too short. The relaxed volume is 0.5% smaller. In the measured cell, the relaxed fractional coordinates put every atom within 0.04 Å of its measured place."], "notes_on_the_results": {"notes": ["Relaxed CoSi: space group P2_13, 8 atoms in the primitive cell, 10.88 Å³ per atom, 6.64 g/cm³", "Neighbours: Co has 7 Si (1 at 2.31, 3 at 2.34 and 3 at 2.43 Å) and 6 Co at 2.72 Å. Si has 7 Co (1 at 2.31, 3 at 2.34 and 3 at 2.43 Å) and 6 Si at 2.74 Å.", "Formation energy: −0.203 eV per atom, from ferromagnetic fcc Co (space group Fm-3m; LAK puts this form 66 meV per atom lower than hcp Co) and Si (space group Fd-3m).", "Magnetism: antiferromagnetic, with no net moment. Spins are opposed in half of the Co–Co pairs at 2.72 Å. The spins form alternating (111) layers, 2.6 Å apart. The moments within atomic spheres, whose radii are about 0.4 of each atom's shortest bond and so grow with it, are Co ±0.55 and ±0.07 μB. DFT often gives a metal weak moments that the real one lacks, so these may not be real.", "This is the lowest state found from nine collinear starts. On the structure relaxed from parallel spins, rougher runs with fewer k-points give the states these energies in meV per magnetic atom, by the share of Co–Co pairs that are opposed: this order (half at 2.72 Å), −1.4; no moments, 0; parallel (0.7 μB on Co), +47. With each relaxed and with the full k-points, this state lies 6.3 meV per magnetic atom below the state without moments. The atoms that count as magnetic here are 3/4 of the Co.", "This order strains the crystal by up to 0.4% and shifts atoms by up to 0.02 Å, which is averaged out in the structure above.", "Band gap (LAK): none, as the valence and conduction bands overlap, by at least 0.45 eV. The density of states at the Fermi level, averaged over about 0.1 eV, is 0.19 per eV per atom."]}, "run_times": {"this_calculation": ["The learned potential PET-OMat, first guess at the structure, which DFT may not use (8 atoms): 12 s on 4 vCPUs (AMD EPYC).", "VASP, LAK single point, 10 runs: from 79 s (8 atoms, 250 k-points, light settings) to 9.9 min (8 atoms, 250 k-points, spin-polarised, light settings) on 4 vCPUs, summing to 47 min.", "VASP, LAK single point, 5 runs (16 atoms, spin-polarised): from 8.9 min (5×5×5 k-mesh, light settings) to 21 min (7×7×7 k-mesh) on 16 vCPUs, summing to 71 min.", "The learned potential PET-OMat, finite-difference Hessian to precondition DFT's relaxation, 7 runs: from 6 s (8 atoms) to 12 s (16 atoms) on 4 vCPUs, summing to 63 s.", "VASP, LAK relaxation (8 atoms, 250 k-points, 7 steps): 11 min on 4 vCPUs (AMD EPYC).", "VASP, LAK relaxation, 5 runs (spin-polarised): from 13 min (8 atoms, 250 k-points, 5 steps) to 52 min (16 atoms, 5×5×5 k-mesh, 5 steps) on 16 vCPUs, summing to 2.2 h.", "VASP, LAK relaxation (16 atoms, 7×7×7 k-mesh, spin-polarised, 3 steps): 21 min on 32 vCPUs (Intel Xeon).", "VASP, LAK single point with band energies (16 atoms, 7×7×7 k-mesh, bands at 549 k-points, spin-polarised): 42 min on 32 vCPUs (AMD EPYC).", "Together these used 93 vCPU-hours."]}}